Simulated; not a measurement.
{"formula": "C13H6Br2ClN2O3Re", "space_group": "P-1", "property": "relaxed structure and formation energy", "method": {"name": "r²SCAN+rVV10", "program": "dft", "known_error": "On molecular and organic crystals with hydrogen in our tests, none with a Hubbard U, it put 14 formation energies 0.1 eV per atom below their measured enthalpies, and made volumes 5% too small, on average. Its competing phases and elements may have used any of our builds. Put on one zero, their energies agreed within 0.13 meV per atom in nine of ten, but about one magnetic run in fifty ended in another state."}, "notes": ["The values with spin–orbit coupling rest on a further run, with no atom moved. All the others leave it out.", "The hull is built from a list of measured and predicted phases of these elements, in the same method. Most of those were relaxed by a learned potential and then loosely by DFT, which in a few left the potential's cell as it was.", "In our tests the cohesive energies of 22 transition metals missed by 0.4 eV per atom on average, and a compound carries its elements' errors in proportion.", "The formation energy leaves out zero-point energy, which matters with so much hydrogen.", "The cohesive energy is relative to free atoms, and not to free molecules.", "An organic compound can lie far above the hull and still keep, since its bonds change only over high barriers.", "The groups are judged by their atoms' distances, and leave out bonds to metals.", "A label such as C1 counts that element's sites, in the structure's order.", "Our list of phases has no other structure of this formula, so none was compared.", "In a crystal of molecules, the gap in r²SCAN+rVV10 was typically 35 to 45% narrower than by G₀W₀ in our tests."], "structure": {"cell": {"a": 7.907, "b": 9.364, "c": 11.431, "alpha": 103.54, "beta": 105.93, "gamma": 96.69}, "sites": [["Re", "2i", 0.1936, 0.295, 0.192], ["C", "2i", 0.0249, 0.2779, 0.5896], ["C", "2i", 0.0562, 0.3031, 0.0296], ["C", "2i", 0.0424, 0.54, 0.6782], ["C", "2i", 0.1098, 0.4247, 0.6164], ["C", "2i", 0.1265, 0.7492, 0.374], ["C", "2i", 0.1119, 0.9436, 0.7999], ["C", "2i", 0.1247, 0.6973, 0.7089], ["C", "2i", 0.1902, 0.6306, 0.3142], ["C", "2i", 0.2489, 0.1083, 0.1182], ["C", "2i", 0.2653, 0.9959, 0.7742], ["C", "2i", 0.2762, 0.7446, 0.6783], ["C", "2i", 0.3483, 0.8956, 0.7111], ["C", "2i", 0.3991, 0.3981, 0.1682], ["O", "2i", 0.0272, 0.6905, 0.069], ["O", "2i", 0.2779, -0.007, 0.0741], ["O", "2i", 0.4791, 0.5375, 0.8481], ["N", "2i", 0.0435, 0.7973, 0.7685], ["N", "2i", 0.1066, 0.4888, 0.2878], ["H", "2i", 0.0767, 0.1874, 0.5415], ["H", "2i", 0.0429, 1.0199, 0.8469], ["H", "2i", 0.2275, 0.447, 0.5878], ["H", "2i", 0.3083, 0.6492, 0.2853], ["H", "2i", 0.3403, 0.6659, 0.6287], ["H", "2i", 0.4664, 0.9329, 0.6877], ["Br", "2i", 0.2418, 0.9474, 0.4017], ["Br", "2i", 0.3591, 0.2025, 0.8267], ["Cl", "2i", 0.3529, 0.2951, 0.4137]], "relaxed_in": "r²SCAN+rVV10", "before_relaxation": {"source": "a measured one from the Crystallography Open Database", "space_group": "P-1", "cell": {"a": 8.001, "b": 9.477, "c": 11.702, "alpha": 103.28, "beta": 104.63, "gamma": 97.33}, "sites": [["Re", "2i", 0.1838, 0.3027, 0.1916], ["C", "2i", 0.0251, 0.279, 0.5906], ["C", "2i", 0.051, 0.3053, 0.03], ["C", "2i", 0.0532, 0.533, 0.6783], ["C", "2i", 0.1132, 0.4244, 0.6177], ["C", "2i", 0.1192, 0.7487, 0.3714], ["C", "2i", 0.1212, 0.9323, 0.7987], ["C", "2i", 0.1311, 0.6921, 0.7066], ["C", "2i", 0.1777, 0.632, 0.3089], ["C", "2i", 0.2374, 0.1224, 0.1198], ["C", "2i", 0.2707, 0.9868, 0.7716], ["C", "2i", 0.2789, 0.7406, 0.675], ["C", "2i", 0.3524, 0.8867, 0.7073], ["C", "2i", 0.3892, 0.4054, 0.1666], ["O", "2i", 0.0272, 0.69, 0.0642], ["O", "2i", 0.2771, 0.0114, 0.0755], ["O", "2i", 0.4923, 0.5313, 0.8492], ["N", "2i", 0.0499, 0.7891, 0.7667], ["N", "2i", 0.096, 0.493, 0.2856], ["H", "2i", 0.0647, 0.2019, 0.5471], ["H", "2i", 0.0677, 0.9991, 0.8413], ["H", "2i", 0.2136, 0.4452, 0.5934], ["H", "2i", 0.2766, 0.6513, 0.2827], ["H", "2i", 0.3289, 0.6722, 0.6309], ["H", "2i", 0.4534, 0.9192, 0.6876], ["Br", "2i", 0.2337, 0.9463, 0.3985], ["Br", "2i", 0.3605, 0.1911, 0.8204], ["Cl", "2i", 0.3397, 0.3009, 0.4033]]}}, "values": {"formation_energy_eV_per_atom": -0.235, "energy_above_hull_meV_per_atom": 259, "cohesive_energy_eV_per_atom": 5.4, "band_gap_eV": 2.14, "gap_is_direct": false, "least_direct_gap_eV": 2.16, "density_g_per_cm3": 2.65, "volume_Å3_per_atom": 13.86, "magnetic_order": "none", "formation_energy_with_spin_orbit_eV_per_atom": -0.231, "band_gap_with_spin_orbit_eV": 2.08, "least_direct_gap_with_spin_orbit_eV": 2.08, "covalent_groups_of_non_metals_per_formula_unit": {"C10H6Br2N2": 1, "CO": 3}, "dimensions_of_bonding": 0, "is_polar": false, "nearest_neighbours_Å": {"C–H": 1.08, "C–O": 1.16, "C–N": 1.34, "C–C": 1.38, "C–Br": 1.88, "Re–C": 1.9, "Re–Cl": 2.5}, "neighbours": {"Re": "3 C (1 at 1.90 and 2 at 1.91 Å), 2 N at 2.18 Å and 1 Cl at 2.50 Å [ReC₃N₂Cl octahedron, uneven bonds, angles 75 to 98°]", "C1, C4, C11 and C12": "1 H at 1.08 Å and 2 C at 1.38 to 1.39 Å (C–C–C 118 to 120°)", "C2, C9 and C13": "1 O at 1.16 Å and 1 Re at 1.90 to 1.91 Å (O–C–Re 178 to 179°)", "C3 and C7": "1 N at 1.35 to 1.36 Å and 2 C at 1.39 to 1.46 Å", "C5 and C10": "2 C at 1.39 Å (120° apart) and 1 Br at 1.88 Å", "C6 and C8": "1 H at 1.08 Å, 1 N at 1.34 Å and 1 C at 1.39 Å (N–C–C 121 to 122°)", "O1, O2 and O3": "1 C at 1.16 Å", "N1 and N2": "2 C at 1.34 to 1.36 Å (119° apart) and 1 Re at 2.18 Å", "H1, H2, H3, H4, H5 and H6": "1 C at 1.08 Å", "Br1 and Br2": "1 C at 1.88 Å", "Cl": "1 Re at 2.50 Å"}, "lowest_mixture_of_other_formulas": [{"formula": "C", "share_of_atoms": 0.433}, {"formula": "NH4Br", "space_group": "P-43m", "share_of_atoms": 0.161, "formation_energy_eV_per_atom": -0.6, "structure_is_from": "the Materials Project"}, {"formula": "(NH4)2ReBr6", "space_group": "Fm-3m", "share_of_atoms": 0.127, "formation_energy_eV_per_atom": -0.572, "structure_is_from": "the Materials Project"}, {"formula": "(NH4)2ReCl6", "space_group": "Fm-3m", "share_of_atoms": 0.101, "formation_energy_eV_per_atom": -0.813, "structure_is_from": "the Materials Project"}, {"formula": "CO2", "space_group": "Pa-3", "share_of_atoms": 0.094, "formation_energy_eV_per_atom": -1.384, "structure_is_from": "the Materials Project"}, {"formula": "ReO2", "space_group": "Pbcn", "share_of_atoms": 0.067, "formation_energy_eV_per_atom": -1.69, "structure_is_from": "the Materials Project"}, {"formula": "N2", "space_group": "P4_2/mnm", "share_of_atoms": 0.018, "formation_energy_eV_per_atom": -0.047, "structure_is_from": "the Materials Project"}], "energy_above_that_mixture_meV_per_atom": 259}, "measured": ["Measured at 291 K: a = 8.001 Å, b = 9.477 Å, c = 11.702 Å, α = 103.28°, β = 104.63° and γ = 97.33° (Li et al., Dalton Transactions, 2009; COD 7002953). The relaxed volume is 5.2% smaller. In the measured cell, the relaxed fractional coordinates put every atom but H within 0.18 Å of its measured place, and every H within 0.31 Å. A measured place of H is often rough, above all where it was found with X-rays, which hardly see H and put it too near the atom that it is bonded to. One C atom's nearest O in the measured crystal lies at 1.13 Å, and in the relaxed one those two lie 1.16 Å apart. Either the calculation or the measurement may be at fault, since published coordinates are often much less sure than the cell."], "notes_on_the_results": {"notes": ["DFT reaches this structure both by itself and after a learned potential has taken the relaxation's first steps. No distortion of lower symmetry was looked for, except any that an order of spins or orbitals brings, so the crystal may be unstable against one.", "Its volume ends 5% smaller than in the measured structure from which it began. The calculation leaves out thermal and zero-point expansion.", "The strongest bonds, judged by their lengths, form separate ReC₁₃O₃N₂H₆Br₂Cl groups, and the shortest contact between those is H–Cl at 2.60 Å. Between atoms other than H it is C–O at 2.95 Å.", "The formation energy is relative to hcp Re, graphite, O₂ molecules, N₂ molecules, H₂ molecules, solid Br₂ and Cl₂ molecules.", "No moments survive from a start with parallel spins.", "The band gap is indirect, from a point near k = (0.14, 0.19, 0.3) to the zone-boundary point k = (0.5, −0.5, 0). The least direct gap lies at the zone-boundary point k = (0.5, −0.5, 0). Here k is in the reciprocal axes of the conventional cell."]}, "run_times": {"relaxation_and_ground_state": ["The learned potential PET-MAD, first guess at the structure, which DFT may not use (56 atoms): 32 s on 4 vCPUs (AMD EPYC).", "r²SCAN+rVV10 single point, 3 runs (56 atoms, 12 k-points): from 5 s to 18 s (spin-polarised) on 16 vCPUs, summing to 33 s.", "r²SCAN+rVV10 relaxation, 4 runs (56 atoms): from 13 s (12 k-points, 2 steps) to 45 s (60 k-points, 2 steps) on 16 vCPUs, summing to 1.8 min.", "r²SCAN+rVV10 single point with band energies, 2 runs (56 atoms, 12 k-points): 14 s (bands at 52 k-points) and 18 s (bands at 87 k-points) on 16 vCPUs (AMD EPYC).", "r²SCAN+rVV10+SOC single point with band energies (56 atoms, 12 k-points, bands at 12 k-points): 40 s on 16 vCPUs (Intel Xeon).", "Together these used 58 vCPU-minutes."]}}